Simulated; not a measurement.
{"formula": "ZnAl2", "space_group": "Pnma", "property": "relaxed structure and formation energy", "method": {"name": "r²SCAN", "program": "dft", "known_error": "On alloys and other crystals with few anions or none in our tests, it missed measured formation enthalpies by 0.05 eV per atom and volumes by 1.5% on average. Its competing phases and elements may have used any of our builds. Put on one zero, their energies agreed within 0.13 meV per atom in nine of ten, but about one magnetic run in fifty ended in another state."}, "notes": ["A learned potential took the relaxation's first steps, and DFT finished it. No distortion of lower symmetry was looked for, except any that an order of spins or orbitals brings, so the crystal may be unstable against one.", "The hull is built from a list of measured and predicted phases of these elements, in the same method. Most of those were relaxed by a learned potential and then loosely by DFT, which in a few left the potential's cell as it was.", "The states at the Fermi level are averaged over about 0.1 eV.", "A label such as Al1 counts that element's sites, in the structure's order.", "The formation energy is relative to hcp Zn and fcc Al."], "structure": {"cell": {"a": 5.606, "b": 3.972, "c": 8.395}, "sites": [["Zn", "4c", 0.1273, 0.25, 0.0839], ["Al", "4c", 0.121, 0.25, 0.7533], ["Al", "4c", 0.1267, 0.25, 0.4178]], "relaxed_in": "r²SCAN", "before_relaxation": {"source": "a calculated one from the Alexandria database", "space_group": "Pnma", "cell": {"a": 5.584, "b": 4.108, "c": 8.447}, "sites": [["Zn", "4c", 0.1278, 0.25, 0.0839], ["Al", "4c", 0.1217, 0.25, 0.753], ["Al", "4c", 0.1257, 0.25, 0.4173]]}}, "values": {"formation_energy_eV_per_atom": 0.043, "energy_above_hull_meV_per_atom": 43, "cohesive_energy_eV_per_atom": 2.84, "band_gap_eV": 0.0, "states_at_fermi_level_per_eV_per_atom": 0.34, "unenhanced_sommerfeld_coefficient_mJ_per_K2_per_mol_of_atoms": 0.8, "density_g_per_cm3": 4.24, "volume_Å3_per_atom": 15.58, "magnetic_order": "none", "dimensions_of_bonding": 3, "is_polar": false, "nearest_neighbours_Å": {"Zn–Al": 2.78}, "neighbours": {"Zn": "10 Al at 2.78 to 2.82 Å and 2 Zn at 2.82 Å [cuboctahedron]", "Al1": "5 Zn (3 at 2.78 and 2 at 2.82 Å) and 7 Al (4 at 2.80 and 3 at 2.82 Å) [cuboctahedron]", "Al2": "5 Zn (2 at 2.79, 2 at 2.80 and 1 at 2.81 Å) and 7 Al (4 at 2.80 and 3 at 2.82 Å) [cuboctahedron]"}, "lowest_mixture_of_other_formulas": [{"formula": "Al", "share_of_atoms": 0.667}, {"formula": "Zn", "share_of_atoms": 0.333}], "energy_above_that_mixture_meV_per_atom": 43}, "notes_on_the_results": {"notes": ["Another structure of this formula, one from the Materials Project in space group P-3m1, lies 17 meV per atom below the crystal. That structure has a formation energy of 0.026 eV per atom and 15.6 Å³ per atom, and is listed with 3 atoms in its primitive cell. On its own mesh of k-points, that structure's gap is zero in r²SCAN.", "No lower state came from starting with parallel spins."]}, "run_times": {"relaxation_and_ground_state": ["The learned potential PET-MAD, first guess at the structure, which DFT may not use (12 atoms): 13 s on 4 vCPUs (AMD EPYC).", "r²SCAN single point, 5 runs (12 atoms): from 9 s (180 k-points, light settings) to 25 s (480 k-points) on 4 vCPUs (Intel Xeon), summing to 82 s.", "r²SCAN relaxation, 2 runs (12 atoms): 14 s (210 k-points, 7 steps) and 19 s (480 k-points, 8 steps) on 16 vCPUs (Intel Xeon).", "r²SCAN single point with band energies (12 atoms, 240 k-points, bands at 215 k-points): 14 s on 16 vCPUs (Intel Xeon).", "Together these used 19 vCPU-minutes."]}}